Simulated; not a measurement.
{"formula": "Cu3NbS4", "space_group": "P-43m", "property": "relaxed structure and ground state", "method": {"name": "BLYP", "program": "dft", "in_general": "The crystal is relaxed with density functional theory in a plane-wave PAW code, using BLYP, a GGA functional, with spin. DFT starts from a learned potential's guess (PET-MAD or PET-OMat) where that lies near the starting structure, and from the starting structure too where the guess goes far. A few collinear magnetic orders are tried wherever a moment survives, and the relaxation keeps the starting symmetry unless such an order lowers it. All this is at 0 K, for perfectly ordered crystals, without zero-point energy, spin–orbit coupling, a Hubbard U or long-range dispersion forces."}, "values": {"volume_Å3_per_atom": 23.06, "density_g_per_cm3": 3.71, "formation_energy_eV_per_atom": -0.689, "band_gap_eV": 1.63, "least_direct_gap_eV": 2.0, "magnetic_order": "none"}, "structure": {"cell": {"a": 5.693}, "sites": [["Cu", "3c", 0, 0.5, 0.5], ["Nb", "1b", 0.5, 0.5, 0.5], ["S", "4e", 0.2628, 0.2628, 0.2628]], "relaxed_in": "BLYP", "starting_structure": "a measured one from the Crystallography Open Database", "before_relaxation": {"space_group": "P-43m", "cell": {"a": 5.5}, "sites": [["Cu", "3c", 0, 0.5, 0.5], ["Nb", "1b", 0.5, 0.5, 0.5], ["S", "4e", 0.2574, 0.2574, 0.2574]]}}, "measured": ["Measured at 294 K: a = 5.500 Å (Kars et al., Acta Crystallographica E, 2005; COD 2206580). The relaxed volume is 10.9% larger. In the measured cell, the relaxed fractional coordinates put every atom within 0.06 Å of its measured place."], "notes_on_the_results": {"notes": ["Relaxed Cu₃NbS₄: space group P-43m, 8 atoms in the primitive cell, 23.06 Å³ per atom, 3.71 g/cm³", "Neighbours: Cu has 4 S at 2.43 Å and 2 Nb at 2.85 Å [CuS₄ tetrahedron, angles 104 to 112°]. Nb has 4 S at 2.34 Å and 6 Cu at 2.85 Å [NbS₄ tetrahedron]. S has 1 Nb at 2.34 Å and 3 Cu at 2.43 Å.", "Formation energy: −0.689 eV per atom, from fcc Cu (space group Fm-3m), bcc Nb (space group Im-3m) and orthorhombic S₈ (space group Fddd).", "Magnetism: no moments survive from a start with parallel spins.", "Band gap (BLYP): 1.63 eV, indirect, from R to X. The least direct gap is 2.00 eV, at a point near k = (0.5, 0.5, 0.3). Here k is in the reciprocal axes of the conventional cell."]}, "run_times": {"this_calculation": ["BLYP single point, 2 runs (8 atoms): 6 s (256 k-points) and 13 s (54 k-points, spin-polarised) on 4 vCPUs.", "BLYP relaxation (8 atoms, 54 k-points, 5 steps): 9 s on 4 vCPUs (Intel Xeon).", "BLYP single point with band energies, 3 runs (8 atoms, 54 k-points): from 5 s (bands at 6 k-points) to 12 s (bands at 28 k-points) on 4 vCPUs, summing to 23 s.", "Together these used 3.4 vCPU-minutes."]}}